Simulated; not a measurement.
{"formula": "Sr4Cu2O7", "space_group": "P2_1/c", "property": "spin–orbit splittings at the band edges", "method": {"name": "r²SCAN with spin–orbit coupling", "program": "dft", "known_error": "In our tests on 11 semiconductors with no atom heavier than tellurium, r²SCAN's split-off energies were typically 5% under the measured ones (in Carrier and Wei, arXiv:cond-mat/0403409), while its gaps are usually too narrow, and its spin splittings have had only one test against measurement (Sakano et al., arXiv:1205.3005)."}, "notes": ["The bands, and so the gap, were made self-consistent with spin–orbit coupling, with no atom moved.", "The crystal has an inversion, which with time reversal keeps every level twofold, so no band's spins are split.", "Coordinates of k are in the reciprocal axes of the conventional cell.", "The remaining notes are on the crystal's structure and ground state.", "In our tests on oxides and fluorides of Cu or Ag that is beyond divalent, the gap in r²SCAN was typically 45 to 65% narrower than HSE06's, which may itself be too wide."], "values": {"r²SCAN_gap_without_the_coupling_eV": 1.09, "r²SCAN_gap_with_the_coupling_eV": 1.08, "valence_top_at": "Γ", "conduction_bottom_at": "near k = (0.08, 0.33, −0.25)", "valence_spin_splitting_meV": 0, "valence_spin_splitting_coefficient_α_eV_Å": 0, "conduction_spin_splitting_meV": 0, "conduction_spin_splitting_coefficient_α_eV_Å": 0}, "structure": {"cell": {"a": 6.711, "b": 5.449, "c": 10.74, "beta": 113.7}, "sites": [["Sr", "4e", 0.2876, 0.2247, 0.2051], ["Sr", "4e", 0.2876, 0.7339, 0.4397], ["Cu", "4e", 0.0006, 0.2437, 0.3831], ["O", "2a", 0, 0, 0], ["O", "4e", 0.0007, 0.5066, 0.7749], ["O", "4e", 0.3081, 0.7277, 0.1892], ["O", "4e", 0.3092, 0.2361, 0.4646]], "relaxed_in": "r²SCAN", "starting_structure": "a calculated one from the Materials Project"}, "ground_state": {"method": "r²SCAN", "program": "dft", "energy_above_hull_meV_per_atom": 0, "magnetic_order": "none"}, "notes_on_the_results": {"notes": ["Without the coupling, neither edge is a threefold level that lies clear of the other bands, so no split-off energy is given."]}, "run_times": {"this_property": ["r²SCAN+SOC single point with band energies (26 atoms, 36 k-points, with a search for the band edges over many further k-points): 28 s on 16 vCPUs (AMD EPYC)."]}}